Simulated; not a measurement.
{"formula": "C14H20N2O4", "space_group": "C2/c", "property": "orbital make-up of the electronic states", "method": {"name": "r²SCAN+rVV10, with Löwdin's projections of the states", "program": "our DFT code", "known_error": "In our tests on 61 crystals, our DFT code and VASP agreed within 0.05 eV on a centre and 1 point on a share nine times in ten, but another choice of orbitals often changes a share by 10 to 60% of itself, and typically moves a centre by 0.1 eV, or by 0.3 for an early metal's d and 0.7 for a metal's p."}, "notes": ["Our DFT code projects the states on free atoms' orbitals, made orthogonal by Löwdin's method, and our own script averages over energy, so counts and shares are approximate.", "A shell's centre is the mean energy of the middle 80% of its filled states, over all its element's atoms, and its marks are the means around their 10% and 90% points. Its count includes its share of the bonds, so a formally empty shell has one too.", "Energies are from the valence-band top, and states are counted down to −12 eV. A shell may have gaps between its marks, so its centre is a mean and needn't be a level. Weight in a distant band can pull a mark far out, and the centre too.", "The shares of the highest filled and the lowest empty state are means over any states that are degenerate with them. Those within 0.3 eV can differ, since a flatter band nearby can outweigh that state.", "The rest of the states lies in shells that aren't named, such as most elements' outer s, or in no orbital, as between the atoms.", "The remaining notes are on the crystal's structure and ground state.", "In a crystal of molecules, the gap in r²SCAN+rVV10 was typically 35 to 45% narrower than by G₀W₀ in our tests."], "caution": "Some of these results are doubtful; see the notes after them.", "structure": {"cell": {"a": 12.816, "b": 8.856, "c": 11.617, "beta": 99.97}, "sites": [["C", "8f", 0.0582, 0.2144, 0.2815], ["C", "8f", 0.1119, 0.2304, 0.9419], ["C", "8f", 0.1195, 0.0417, 0.7879], ["C", "8f", 0.1232, 0.3901, 0.985], ["C", "8f", 0.1327, 0.191, 0.8269], ["C", "8f", 0.1597, 0.302, 0.7436], ["C", "8f", 0.1777, 0.2474, 0.6248], ["H", "8f", 0.063, 0.0523, 0.4211], ["H", "8f", 0.0702, 0.3089, 0.3426], ["H", "8f", 0.0629, 0.4603, 0.9322], ["H", "8f", 0.1104, 0.2288, 0.2176], ["H", "8f", 0.1147, 0.3949, 0.0766], ["H", "8f", 0.103, 0.2079, 0.5735], ["H", "8f", 0.1359, 0.0135, 0.7021], ["H", "8f", 0.1991, 0.4375, 0.9732], ["H", "8f", 0.2067, 0.3418, 0.5796], ["H", "8f", 0.2339, 0.1539, 0.6312], ["O", "8f", 0.0835, 0.132, 0.0071], ["O", "8f", 0.166, 0.4387, 0.7642], ["N", "8f", 0.086, 0.0741, 0.343]], "relaxed_in": "r²SCAN+rVV10", "starting_structure": "a measured one from the Crystallography Open Database"}, "values": {"filled_shells": {"C 2p": {"electrons_per_atom": 2.7, "centre_eV": -5.12, "lower_mark_eV": -8.7, "upper_mark_eV": -1.8}, "H 1s": {"electrons_per_atom": 0.6, "centre_eV": -5.28, "lower_mark_eV": -9.8, "upper_mark_eV": -3.3}, "O 2p": {"electrons_per_atom": 4.6, "centre_eV": -3.03, "lower_mark_eV": -6.6, "upper_mark_eV": -0.2}, "N 2p": {"electrons_per_atom": 3.7, "centre_eV": -6.08, "lower_mark_eV": -11.0, "upper_mark_eV": -1.0}}, "shares_within_0.3_eV_of_the_valence_band_top_percent": {"O 2p": 57, "C 2p": 30, "N 2p": 7, "H 1s": 2, "the rest": 3}, "shares_within_0.3_eV_of_the_conduction_band_bottom_percent": {"C 2p": 63, "N 2p": 14, "O 2p": 14, "H 1s": 5, "the rest": 4}, "shares_of_the_highest_filled_state_percent": {"O 2p": 66, "C 2p": 26, "N 2p": 3, "H 1s": 2, "the rest": 3}, "shares_of_the_lowest_empty_state_percent": {"C 2p": 66, "O 2p": 13, "N 2p": 12, "H 1s": 4, "the rest": 5}}, "ground_state": {"method": "r²SCAN+rVV10", "program": "our DFT code", "energy_above_hull_meV_per_atom": 166, "magnetic_order": "none"}, "notes_on_the_results": {"notes": ["What a shell has below the lowest energy that is counted, as in the 2s bands of N, O and F, is left out, so its count can be short. That limit may run through a band here, so the marks and centres of N 2p may depend on it.", "The remaining notes are on the crystal's structure and ground state.", "Its volume ends 9% smaller and its cell's a ends 7% shorter than in the measured structure from which it began. The calculation leaves out thermal and zero-point expansion."]}, "run_times": {"this_property": ["Our DFT code, r²SCAN+rVV10 single point with density of states (80 atoms, 48 k-points, 320-point k-mesh for the density of states): 75 s on 16 vCPUs (AMD EPYC)."]}}